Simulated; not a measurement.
{"formula": "LiSrP", "space_group": "P-6m2", "property": "Bader charges", "method": {"name": "r²SCAN, with Bader's analysis of the density", "program": "our DFT code", "known_error": "In our tests on over 100 crystals, our DFT code's and VASP's mean charges of an element differed by 0.01 e in the median, and by about 0.3 e at most, in perchlorates, where our DFT code's match a calculation with all the electrons."}, "notes": ["A Bader charge is not an oxidation state: in a salt it's usually smaller, and in an alloy it also counts how the atoms share the space.", "Our own script averages the atoms' charges, and gives any maximum of the density on a bond between two like atoms of a non-metal or metalloid to those atoms.", "The remaining notes are on the crystal's structure and ground state.", "A real form can lie above another if it is made at high pressure or temperature. DFT can also misrank two forms, as r²SCAN puts rutile above anatase, and hcp Co above bcc.", "The gap in r²SCAN is typically 20 to 30% too narrow, by our tests."], "caution": "The crystal's structure or ground state is in some doubt; see the notes after the results.", "structure": {"cell": {"a": 4.283, "c": 4.25}, "sites": [["Li", "1a", 0, 0, 0], ["Sr", "1d", "1/3", "2/3", 0.5], ["P", "1e", "2/3", "1/3", 0]], "relaxed_in": "r²SCAN", "starting_structure": "a calculated one from the Materials Project"}, "values": {"mean_charges_e": {"Li": 0.84, "Sr": 1.4, "P": -2.24}, "mean_basin_volumes_Å3": {"Li": 3.7, "Sr": 21.0, "P": 42.8}}, "ground_state": {"method": "r²SCAN", "program": "our DFT code", "energy_above_hull_meV_per_atom": 89, "magnetic_order": "none"}, "notes_on_the_results": {"notes": ["The remaining notes are on the crystal's structure and ground state.", "The crystal lies 89 meV per atom above another structure of this formula, one from the Materials Project in space group P6_3/mmc."]}, "run_times": {"this_property": ["Our DFT code, r²SCAN single point with Bader charges (3 atoms, 9×9×9 k-mesh): 4 s on 4 vCPUs (AMD EPYC)."]}}